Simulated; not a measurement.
{"formula": "Ca2ZnO3", "space_group": "Cmc2_1", "property": "point defect", "of": {"defect": "interstitial O"}, "method": {"name": "r²SCAN supercell at one k-point, searched from several starting structures in PBEsol, corrected for its size, and set against HSE06's band edges", "program": "VASP 6.6.1, with our DFT code for the band edges and the permittivity, and pydefect 0.10.1 for the correction"}, "notes": ["Charges from +2 to −2 were calculated, in a supercell of 72 atoms whose images lie 9.7 Å apart. There, at one mean-value k-point, away from Γ, VASP relaxed 17 defect structures with PBEsol, and then, with r²SCAN, the best at each charge that the defect held. A relaxation stops, often at its first step in the second functional, once it is predicted to gain under 4 meV more in the first or 8 meV in the second, and that gain is counted. One that runs out of steps may have up to 50 meV left. The size correction (after Kumagai and Oba) uses a static permittivity of 7.1 to 13.7 by axis.", "The remaining notes are on the crystal's structure and ground state.", "The gap in r²SCAN is typically 20 to 30% too narrow, by our tests."], "caution": "Some of these results are doubtful; see the notes after them.", "values": {"host_band_gap_eV": 4.07, "stable_charges": [1, 0, -1, -2], "transition_levels": [{"charges": "+1/0", "above_valence_band_eV": 0.76, "below_conduction_band_eV": 3.31}, {"charges": "0/-1", "above_valence_band_eV": 1.61, "below_conduction_band_eV": 2.46}, {"charges": "-1/-2", "above_valence_band_eV": 2.37, "below_conduction_band_eV": 1.7}], "formation_energy_with_fermi_level_at_valence_band_top_eV": {"+1": 1.46, "0": 2.22, "-1": 3.83, "-2": 6.2}, "formation_energy_with_fermi_level_in_mid_gap_eV": 1.79, "growth_for_these_energies": {"favours_the_defect": "most", "chemical_potentials_from_elements_at_0_K_eV": {"O": -1.1}, "in_equilibrium_with": ["the phases into which the crystal would decompose, in its place", "O₂ gas at 1000 K and 1 bar"]}, "opposite_growth": {"chemical_potentials_from_elements_at_0_K_eV": {"O": -3.27}, "in_equilibrium_with": ["the phases into which the crystal would decompose, in its place", "elemental Zn", "solid ZnO from the Materials Project"], "adds_to_formation_energy_eV": 2.17}, "unpaired_electrons": {"+1": 1, "0": 0, "-1": 1, "-2": 0}, "capture_of_a_carrier": {"charge_before": -2, "captures": "hole", "zero_phonon_line_eV": 2.37, "relaxation_energy_eV": 0.85, "mean_phonon_energy_meV": 44, "huang_rhys_factor": 19.5, "classical_barrier_to_nonradiative_capture_eV": 0.67, "emission_peak_if_radiative_eV": 1.51, "emission_width_at_300_K_eV": 0.55}}, "structure": {"cell": {"a": 11.246, "b": 6.483, "c": 4.83}, "sites": [["Ca", "8b", 0.1601, 0.1772, 0], ["Zn", "4a", 0, 0.3382, 0.4701], ["O", "4a", 0, 0.3683, 0.051], ["O", "8b", 0.1536, 0.1766, 0.5095]], "relaxed_in": "r²SCAN", "starting_structure": "a calculated one from the Alexandria database"}, "ground_state": {"method": "r²SCAN", "program": "our DFT code", "energy_above_hull_meV_per_atom": 100, "magnetic_order": "none"}, "notes_on_the_results": {"notes": ["Aligned by the mean electrostatic potential, HSE06's valence-band top lies 0.79 eV below r²SCAN's, and its conduction-band bottom 0.32 eV above r²SCAN's, whose gap is 2.96 eV with the supercell's settings. Unless it is said below, a deep level stays put while those edges move, so its depth changes by that edge's shift.", "At a charge of −2, it has 1 Zn at 2.03 Å and 4 Ca at 2.28 to 2.33 Å. At a charge of −1, with one unpaired electron and 59% of the atoms' spin on one O, it has 2 Zn at 2.22 to 2.62 Å, 4 Ca at 2.36 Å and 4 O at 2.48 to 2.70 Å. At a charge of 0, it has 1 O at 1.51 Å. At a charge of +1, with one unpaired electron and 48% of the atoms' spin on four O and one Zn, it has 1 O at 1.48 Å.", "These energies put the crystal 100 meV per atom above its competing phases of other formulas, so it is taken as level with them, which narrows the chemical potentials' range or fixes them. From its element at 0 K, whatever else that would form, it costs 1.10 eV less.", "At a charge of −2 the defect can capture a hole from the valence-band top, which frees 2.37 eV. The atoms then move, by 2.2 amu^½ Å in mass-weighted distance, and give 0.85 eV to phonons, so the emission peaks at 1.51 eV. Of that relaxation, 0.36 eV is the correction for the cell's size, mostly for the ions' polarisation beyond it. The motion and its forces are only those within the cell. By the forces that set off that motion, the phonons' mean energy is 44 meV, and so the Huang–Rhys factor is 19. That makes the band 0.46 eV wide at half its height in the cold, and 0.55 eV at 300 K. The two states' parabolas cross 0.67 eV up, which is the classical barrier to capture without light. Any error in HSE06's gap passes into these energies. Stiff modes rule the phonons' mean energy, so the Huang–Rhys factor is a lower bound. The hole is taken from its band's edge, though by this method it first traps itself in this crystal, by 0.57 eV, which would lower the zero-phonon line by as much. In our tests in GaN, this method's emission peaks were 0.15 to 0.9 eV too low.", "With the Fermi level at the valence-band top, the formation energy is 2.61 eV at a charge of +2. By these runs that charge is never stable, and in a larger cell the defect may not keep it.", "O₂ is taken as no richer than at 1000 K and 1 bar, and all else is at 0 K. With the Fermi level less than 0.97 eV below the conduction-band bottom its energy is below zero, so it would form until it had pushed the Fermi level back. No growth is in equilibrium with so unstable a crystal. Its own atoms' chemical potentials are on average 0.10 eV higher than those that are used, and one element's may be many times that, which would shift the formation energies, but not the levels.", "The level (+1/0) lies inside r²SCAN's own valence band, and would leave the gap if it moved with that edge to HSE06's. Each charge's spin was chosen at a k-point that splits degenerate levels, and in PBEsol unless another came close there, so a higher one may be the true one. Only its likeliest places were calculated, so a lower one may have been missed. Only the nearest neighbours are listed, so longer bonds may be left out. HSE06 often makes so wide a gap too narrow, by a few tenths of an eV or, in the widest, by over 2 eV, so levels may lie further from one edge or both than is given, and one just inside the true gap may be missed. The edges' error also passes into the formation energies of charged states, and of those with a shallow or localised carrier.", "Another form of this crystal is 2 meV per atom lower, so this one may be unstable to a distortion that this supercell can't hold."], "on_the_method": {"known_error": "This sort of defect wasn't checked systematically, but donors' levels deeper than 0.1 eV were 0.4 eV from measured ones on average, and anion vacancies' 0.6 eV; formation energies were 0.5 eV off for Schottky and Frenkel pairs, nearly all in halides, and a like calculation of neutral oxygen vacancies was 0.8 eV off."}}, "run_times": {"this_property": ["Our DFT code, r²SCAN single point (12 atoms, 48 k-points): 9 s on 4 vCPUs (AMD EPYC).", "Our DFT code, HSE06 single point with band energies (12 atoms, 48 k-points, bands at 1 k-point): 50 s on 16 vCPUs (AMD EPYC).", "Our DFT code, r²SCAN single point with band energies (12 atoms, 150 k-points, bands at 4 k-points): 14 s on 4 vCPUs (AMD EPYC).", "Our DFT code, r²SCAN DFPT Γ-point phonons, permittivity and Born charges with their ground state (12 atoms, 48 k-points, further k-points of its own for the field's response): 32 s on 16 vCPUs (AMD EPYC).", "pydefect, finite-size charge corrections, 16 runs: 2 to 4 s each on 4 vCPUs, summing to 39 s.", "Its runs, timed or not, include those on the perfect crystal, and any on an element, but not those behind its hull of competing phases."]}}